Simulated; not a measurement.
{"formula": "BaSrCl2F2", "space_group": "P4mm", "property": "effective masses", "method": {"name": "r²SCAN without spin–orbit coupling or phonons, as the bare bands' conductivity masses, averaged over each edge's carriers at 300 K", "program": "The DFT code and BoltzTraP2 26.3.1", "known_error": "We have no test on bands as narrow as its holes', whose masses depend strongly on the functional, and whose real carriers often hop as small polarons, while in our tests the electrons' masses of 12 semiconductors were 8% off HSE06's."}, "notes": ["A carrier's mass is the harmonic mean over directions.", "The distance to the next band is the least at one k-point, among the states within 0.1 eV of the edge.", "The remaining notes are on the crystal's structure and ground state.", "The gap of a halide in r²SCAN is typically 25 to 35% too narrow, by our tests."], "structure": {"cell": {"a": 4.266, "c": 7.128}, "sites": [["Ba", "1a", 0, 0, 0], ["Sr", "1b", 0.5, 0.5, 0.4043], ["Cl", "1a", 0, 0, 0.5506], ["Cl", "1b", 0.5, 0.5, 0.8419], ["F", "2c", 0.5, 0, 0.2163]], "relaxed_in": "r²SCAN", "starting_structure": "a calculated one from the Open Quantum Materials Database"}, "values": {"electron_mass_mₑ": 0.59, "electron_masses_by_direction_mₑ": {"in the ab plane": 0.47, "along c": 1.2}, "electron_density_of_states_mass_mₑ": 0.63, "effective_density_of_conduction_states_at_300_K_per_cm3": 1.3e+19, "conduction_bottom_at": "Γ", "distance_to_the_next_conduction_band_eV": 0.77, "hole_mass_mₑ": 3.8, "hole_masses_by_direction_mₑ": {"in the ab plane": 4.6, "along c": 2.8}, "hole_density_of_states_mass_mₑ": 3.9, "effective_density_of_valence_states_at_300_K_per_cm3": 2e+20, "valence_top_at": "Γ", "distance_to_the_next_valence_band_eV": 0.0}, "ground_state": {"method": "r²SCAN", "program": "dft", "energy_above_hull_meV_per_atom": 14, "magnetic_order": "none"}, "run_times": {"this_property": ["r²SCAN single point with band energies, 4 runs (6 atoms, 64 k-points): from 9 s (bands at 13 k-points) to 20 s (bands at 150 k-points) on 4 vCPUs, summing to 55 s.", "r²SCAN single point with band energies, 2 runs (6 atoms, 64 k-points, bands at 320 k-points): 9 s each on 16 vCPUs (Intel Xeon).", "BoltzTraP2, band interpolation and Boltzmann transport (6 atoms, 4 bands, 283 irreducible k-points): 10 s on 4 vCPUs (AMD EPYC).", "Together these used 9.1 vCPU-minutes."]}}